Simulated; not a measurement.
{"formula": "Be2Ge2As3P", "space_group": "C2", "property": "point defect", "of": {"defect": "Li on Be's site"}, "method": {"name": "r²SCAN supercell at one k-point, searched from several starting structures in PBEsol, corrected for its size, and set against HSE06's band edges", "program": "VASP 6.6.1, with our DFT code for the band edges and the permittivity, and pydefect 0.10.1 for the correction", "known_error": "Twenty-four acceptors' levels were 0.26 eV from measured ones on average, and mostly too deep; formation energies were 0.5 eV off for Schottky and Frenkel pairs, nearly all in halides, and a like calculation of neutral oxygen vacancies was 0.8 eV off."}, "notes": ["Charges from +1 to −1 were calculated, in a supercell of 48 atoms whose images lie 10.0 Å apart. There, at one mean-value k-point, away from Γ, VASP relaxed six defect structures with PBEsol, and then, with r²SCAN, the best at each charge that the defect held. A relaxation stops, often at its first step in the second functional, once it is predicted to gain under 4 meV more in the first or 8 meV in the second, and that gain is counted. One that runs out of steps may have up to 50 meV left. The size correction (after Kumagai and Oba) uses a static permittivity of 11.7 to 12.0 by axis.", "Only the nearest neighbours are listed, so longer bonds may be left out."], "values": {"host_band_gap_eV": 1.33, "stable_charges": [0, -1], "transition_levels": [{"charges": "0/-1", "above_valence_band_eV": 0.04, "below_conduction_band_eV": 1.29, "kind": "shallow acceptor"}], "formation_energy_with_fermi_level_at_valence_band_top_eV": {"0": 1.36, "-1": 1.4}, "formation_energy_with_fermi_level_in_mid_gap_eV": 0.73, "growth_for_these_energies": {"favours_the_defect": "most", "chemical_potentials_from_elements_at_0_K_eV": {"Li": -1.11, "Be": -0.79}, "in_equilibrium_with": ["solid BeGeP₂ from the Materials Project", "solid GeAs₂ from the Materials Project", "solid GeAs from the Materials Project", "solid Li₅GeAs₃ from our own calculations"]}}, "structure": {"cell": {"a": 11.984, "b": 5.35, "c": 5.342, "beta": 116.46}, "sites": [["Be", "4c", 0.1216, 0, 0.8631], ["Ge", "4c", 0.1235, 0.4864, 0.379], ["As", "2a", 0, 0.7696, 0], ["As", "4c", 0.2501, 0.2428, 0.2199], ["P", "2b", 0, 0.2189, 0.5]], "relaxed_in": "r²SCAN", "starting_structure": "a calculated one from the Open Quantum Materials Database"}, "ground_state": {"method": "r²SCAN", "program": "our DFT code", "energy_above_hull_meV_per_atom": 3, "magnetic_order": "none"}, "notes_on_the_results": {"notes": ["Aligned by the mean electrostatic potential, HSE06's valence-band top lies 0.21 eV below r²SCAN's, and its conduction-band bottom 0.18 eV above r²SCAN's, whose gap is 0.94 eV with the supercell's settings. Unless it is said below, a deep level stays put while those edges move, so its depth changes by that edge's shift.", "The level (0/−1) is shallow: no deeper state of its hole was found by a search that began in PBEsol, and a hydrogen-like model with a calculated band mass of 0.36 free-electron masses binds it by roughly 0.035 eV.", "At a charge of −1, it has 1 P at 2.31 Å and 3 As at 2.37 Å, where Be had 1 P at 2.18 Å and 3 As at 2.26 Å.", "These energies put the crystal 3 meV per atom above its competing phases of other formulas, which is within the functional's error, so it is taken as level with them, which narrows the chemical potentials' range or fixes them.", "The remaining notes are on the crystal's structure and ground state.", "At its size, the gap in r²SCAN is typically 20 to 40% too narrow, by our tests, and can be under half the real one."]}, "run_times": {"this_property": ["Our DFT code, r²SCAN single point (8 atoms, 60 k-points): 11 s on 4 vCPUs (AMD EPYC).", "Our DFT code, HSE06 single point with band energies (8 atoms, 5×5×5 k-mesh, bands at 3 k-points): 99 s on 16 vCPUs (AMD EPYC).", "Our DFT code, r²SCAN single point with band energies (8 atoms, 135 k-points, bands at 4 k-points): 16 s on 4 vCPUs (AMD EPYC).", "Our DFT code, r²SCAN DFPT Γ-point phonons, permittivity and Born charges with their ground state (8 atoms, 128 k-points, 432-point k-mesh for the density and further k-points of its own for the field's response): 1.8 min on 16 vCPUs (AMD EPYC).", "pydefect, finite-size charge corrections, 5 runs: 2 to 3 s each on 4 vCPUs, summing to 11 s.", "Its runs, timed or not, include those on the perfect crystal, and any on an element, but not those behind its hull of competing phases."]}}